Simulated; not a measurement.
{"formula": "C7H8S", "space_group": "P2_1/c", "property": "refractive index and optical absorption", "method": {"name": "r²SCAN+rVV10 by independent particles, moved to HSE06's gap, without excitons, local fields, phonons or spin–orbit coupling", "program": "dft", "known_error": "In our tests on three crystals of molecules or rare-gas atoms the refractive index was 6 to 9% too high, partly because their relaxed cells are denser than the measured ones."}, "notes": ["Local fields, which are strong in a molecule or a molecular ion, would lower the index most along its bonds, and can halve the birefringence.", "The onsets rest on HSE06's gap, which is too narrow in such crystals, and leave out excitons, which lower a real edge and so take back much of that error, or reverse it. In our two tests, that gap lay 0.3 and 0.4 eV above the measured edge of absorption.", "Coordinates of k are in the reciprocal axes of the conventional cell.", "The remaining notes are on the crystal's structure and ground state.", "In a crystal of molecules, the gap in r²SCAN+rVV10 was typically 35 to 45% narrower than by G₀W₀ in our tests."], "values": {"refractive_index_at_long_wavelengths": 1.81, "electronic_permittivity": 3.26, "refractive_index_at_589_nm": 1.85, "refractive_index_at_589_nm_by_polarisation": {"along b": 1.73, "at 11° from a": 1.85, "at 16° from c": 1.96}, "birefringence_at_long_wavelengths": 0.205, "birefringence_at_589_nm": 0.235, "abbe_number": 26, "onset_of_direct_absorption_at_1_per_μm_eV": 4.85, "onset_above_band_gap_eV": 0.13, "onset_of_direct_absorption_at_10_per_μm_eV": 4.93, "direct_absorption_at_589_nm_per_μm": 0, "efficiency_of_an_ideal_solar_cell_0.5_μm_thick_by_direct_absorption_percent": 0.0}, "structure": {"cell": {"a": 5.405, "b": 14.42, "c": 8.755, "beta": 116.89}, "sites": [["C", "4e", 0.0327, 0.1149, 0.412], ["C", "4e", 0.0623, 0.1803, 0.1675], ["C", "4e", 0.1798, 0.164, 0.3426], ["C", "4e", 0.2043, 0.648, 0.4405], ["C", "4e", 0.2341, 0.5838, 0.1939], ["C", "4e", 0.3292, 0.6616, 0.6305], ["C", "4e", 0.3522, 0.6006, 0.3693], ["H", "4e", 0.1244, 0.1015, 0.5483], ["H", "4e", 0.1782, 0.2169, 0.1125], ["H", "4e", 0.1838, 0.5099, 0.6733], ["H", "4e", 0.3049, 0.733, 0.6635], ["H", "4e", 0.3505, 0.5472, 0.1391], ["H", "4e", 0.3879, 0.1883, 0.4258], ["H", "4e", 0.4386, 0.0771, 0.0471], ["H", "4e", 0.4501, 0.1448, 0.8099], ["S", "4e", 0.1574, 0.5938, 0.732]], "relaxed_in": "r²SCAN+rVV10", "starting_structure": "a measured one from the Crystallography Open Database"}, "ground_state": {"method": "r²SCAN+rVV10", "program": "dft", "energy_above_hull_meV_per_atom": 123, "magnetic_order": "none"}, "notes_on_the_results": {"notes": ["Every transition is moved up by 0.85 eV, which makes the least direct gap 4.79 eV, as in HSE06. The band gap in HSE06 is 4.72 eV, and without phonons nothing is absorbed between the two.", "The transition across r²SCAN+rVV10's least direct gap, at a point near k = (0.45, 0, −0.49), is weak: its Kane energy 2|p|²/m is 0.05 eV, as a mean over polarisations. Several states lie at each end, and the Kane energy is summed over those at one end. The first transition at that point whose mean Kane energy is 1 eV or more lies 0.11 eV higher.", "The polarisations' onsets lie close together: their spread, from where one reaches 1 per μm to where all do, is 0.06 eV.", "Up to 12 eV, the mean ε₂, smoothed by 0.1 eV, has peaks of 6.8 at 5.9 eV, 1.5 at 7.4 eV, 2.4 at 9.7 eV and 2.8 at 11.0 eV.", "The remaining notes are on the crystal's structure and ground state.", "Its volume ends 6% smaller than in the measured structure from which it began. The calculation leaves out thermal and zero-point expansion."]}, "run_times": {"this_property": ["HSE06 single point with band energies (64 atoms, 12 k-points, bands at 9 k-points): 31 s on 32 vCPUs (AMD EPYC).", "r²SCAN+rVV10 single point with independent-particle optics (64 atoms, 30 k-points, 234 bands, k·p interpolation between the k-points): 49 s on 16 vCPUs (AMD EPYC).", "r²SCAN+rVV10 single point with independent-particle optics (64 atoms, 30 k-points, 1 k-point for the optics, 95 empty bands): 39 s on 16 vCPUs (AMD EPYC).", "Together these used 40 vCPU-minutes."]}}